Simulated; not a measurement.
{"formula": "Ca2ScTaO6", "space_group": "P2_1/c", "property": "infrared spectrum", "method": {"name": "r²SCAN, from the harmonic vibrations at Γ and the Born charges", "program": "dft", "known_error": "In our tests of r²SCAN on 200 measured infrared and Raman lines of 41 crystals, half of the frequencies were within 1.6% and nine in ten within 7%, soft ones worst, but no intensity was compared with a measurement."}, "notes": ["By symmetry, the optical modes are 12Ag + 12Bg, seen in Raman spectra alone; and 17Au + 16Bu, seen in infrared spectra alone.", "Only a few kinds of bond are examined in naming a mode's motion, so it may also stretch others.", "The lines are at their harmonic, transverse frequencies. Stability away from Γ wasn't calculated. Intensities are areas, averaged over directions and for a mole of the formula as it's written. A relative one has the largest as 100, and is null where symmetry forbids the line. Brackets give the direction of the field that is absorbed. Only the main shares of the kinetic energy are given.", "The values leave out spin–orbit coupling.", "The remaining notes are on the crystal's structure and ground state.", "In a wide-gap oxide of Ti, V, Nb, Ta, Mo or W, the gap in r²SCAN is typically 0 to 15% below the measured edge of absorption, by our tests."], "caution": "Some of these results are doubtful; see the notes after them.", "structure": {"cell": {"a": 5.487, "b": 5.655, "c": 9.586, "beta": 124.97}, "sites": [["Ca", "4e", 0.2612, 0.0507, 0.7486], ["Sc", "2a", 0, 0, 0], ["Ta", "2d", 0.5, 0, 0.5], ["O", "4e", 0.1598, 0.0337, 0.2573], ["O", "4e", 0.2576, 0.6964, 0.0492], ["O", "4e", 0.3601, 0.2108, 0.0536]], "relaxed_in": "r²SCAN", "starting_structure": "a calculated one from the Materials Project"}, "values": {"infrared_active_lines": 33, "strongest_line_cm-1": 224, "its_intensity_km_per_mol": 1462, "total_intensity_km_per_mol": 12360, "highest_polar_longitudinal_frequency_cm-1": 746, "lines": [{"frequency_cm-1": 94, "symmetry": "Au (∥ b)", "relative_intensity": 0, "raman_active": false, "kinetic_energy": "Ta 66%, O 18%"}, {"frequency_cm-1": 104, "symmetry": "Bu (⊥ b)", "relative_intensity": 6, "raman_active": false, "kinetic_energy": "Ta 69%, O 18%"}, {"frequency_cm-1": 134, "symmetry": "Au (∥ b)", "relative_intensity": 0, "raman_active": false, "kinetic_energy": "Ta 83%"}, {"frequency_cm-1": 140, "symmetry": "Bu (⊥ b)", "relative_intensity": 40, "raman_active": false, "kinetic_energy": "Ca 50%, O 42%"}, {"frequency_cm-1": 145, "symmetry": "Au (∥ b)", "relative_intensity": 4, "raman_active": false, "kinetic_energy": "Ca 63%, O 19%"}, {"frequency_cm-1": 147, "symmetry": "Ag", "relative_intensity": null, "raman_active": true, "kinetic_energy": "O 74%, Ca 26%"}, {"frequency_cm-1": 163, "symmetry": "Bu (⊥ b)", "relative_intensity": 7, "raman_active": false, "kinetic_energy": "Ca 54%, Sc 26%"}, {"frequency_cm-1": 175, "symmetry": "Au (∥ b)", "relative_intensity": 4, "raman_active": false, "kinetic_energy": "Ca 70%, Sc 16%"}, {"frequency_cm-1": 176, "symmetry": "Ag", "relative_intensity": null, "raman_active": true, "kinetic_energy": "Ca 80%, O 20%"}, {"frequency_cm-1": 182, "symmetry": "Bg", "relative_intensity": null, "raman_active": true, "kinetic_energy": "Ca 51%, O 49%"}, {"frequency_cm-1": 183, "symmetry": "Ag", "relative_intensity": null, "raman_active": true, "kinetic_energy": "Ca 94%"}, {"frequency_cm-1": 194, "symmetry": "Bu (⊥ b)", "relative_intensity": 27, "raman_active": false, "kinetic_energy": "Ca 53%, O 33%"}, {"frequency_cm-1": 197, "symmetry": "Bg", "relative_intensity": null, "raman_active": true, "kinetic_energy": "Ca 53%, O 47%"}, {"frequency_cm-1": 210, "symmetry": "Au (∥ b)", "relative_intensity": 42, "raman_active": false, "kinetic_energy": "O 73%, Sc 15%"}, {"frequency_cm-1": 212, "symmetry": "Bg", "relative_intensity": null, "raman_active": true, "kinetic_energy": "O 65%, Ca 35%"}, {"frequency_cm-1": 212, "symmetry": "Au (∥ b)", "relative_intensity": 0, "raman_active": false, "kinetic_energy": "Ca 65%, Ta 23%"}, {"frequency_cm-1": 224, "symmetry": "Bu (⊥ b)", "relative_intensity": 100, "raman_active": false, "kinetic_energy": "O 46%, Ta 30%, Sc 20%"}, {"frequency_cm-1": 225, "symmetry": "Bg", "relative_intensity": null, "raman_active": true, "kinetic_energy": "Ca 58%, O 42%"}, {"frequency_cm-1": 226, "symmetry": "Au (∥ b)", "relative_intensity": 27, "raman_active": false, "kinetic_energy": "O 52%, Sc 32%"}, {"frequency_cm-1": 231, "symmetry": "Bu (⊥ b)", "relative_intensity": 89, "raman_active": false, "kinetic_energy": "O 45%, Ta 25%, Sc 24%"}, {"frequency_cm-1": 242, "symmetry": "Bg", "relative_intensity": null, "raman_active": true, "kinetic_energy": "Ca 77%, O 23%"}, {"frequency_cm-1": 260, "symmetry": "Au (∥ b)", "relative_intensity": 33, "raman_active": false, "kinetic_energy": "O 88%"}, {"frequency_cm-1": 261, "symmetry": "Ag", "relative_intensity": null, "raman_active": true, "kinetic_energy": "Ca 75%, O 25%"}, {"frequency_cm-1": 277, "symmetry": "Bu (⊥ b)", "relative_intensity": 6, "raman_active": false, "kinetic_energy": "O 62%, Ca 20%, Sc 17%"}, {"frequency_cm-1": 279, "symmetry": "Au (∥ b)", "relative_intensity": 0, "raman_active": false, "kinetic_energy": "O 65%, Sc 24%"}, {"frequency_cm-1": 281, "symmetry": "Ag", "relative_intensity": null, "raman_active": true, "kinetic_energy": "O 89%"}, {"frequency_cm-1": 288, "symmetry": "Bu (⊥ b)", "relative_intensity": 14, "raman_active": false, "kinetic_energy": "O 50%, Ca 23%, Sc 19%"}, {"frequency_cm-1": 291, "symmetry": "Au (∥ b)", "relative_intensity": 85, "raman_active": false, "kinetic_energy": "O 55%, Sc 35%"}, {"frequency_cm-1": 301, "symmetry": "Bu (⊥ b)", "relative_intensity": 11, "raman_active": false, "kinetic_energy": "O 44%, Sc 31%, Ca 18%"}, {"frequency_cm-1": 326, "symmetry": "Ag", "relative_intensity": null, "raman_active": true, "kinetic_energy": "O 90%"}, {"frequency_cm-1": 327, "symmetry": "Au (∥ b)", "relative_intensity": 6, "raman_active": false, "kinetic_energy": "O 44%, Ca 29%, Sc 21%"}, {"frequency_cm-1": 327, "symmetry": "Bg", "relative_intensity": null, "raman_active": true, "kinetic_energy": "O 83%, Ca 17%"}, {"frequency_cm-1": 348, "symmetry": "Au (∥ b)", "relative_intensity": 6, "raman_active": false, "kinetic_energy": "Sc 53%, O 30%", "motion": "stretches Sc–O"}, {"frequency_cm-1": 354, "symmetry": "Bu (⊥ b)", "relative_intensity": 57, "raman_active": false, "kinetic_energy": "Sc 47%, O 40%", "motion": "stretches Sc–O"}, {"frequency_cm-1": 362, "symmetry": "Bu (⊥ b)", "relative_intensity": 63, "raman_active": false, "kinetic_energy": "O 47%, Sc 36%"}, {"frequency_cm-1": 371, "symmetry": "Ag", "relative_intensity": null, "raman_active": true, "kinetic_energy": "O 97%"}, {"frequency_cm-1": 375, "symmetry": "Bu (⊥ b)", "relative_intensity": 2, "raman_active": false, "kinetic_energy": "O 72%, Sc 23%"}, {"frequency_cm-1": 397, "symmetry": "Bg", "relative_intensity": null, "raman_active": true, "kinetic_energy": "O 94%"}, {"frequency_cm-1": 424, "symmetry": "Au (∥ b)", "relative_intensity": 1, "raman_active": false, "kinetic_energy": "O 54%, Sc 27%"}, {"frequency_cm-1": 425, "symmetry": "Bu (⊥ b)", "relative_intensity": 2, "raman_active": false, "kinetic_energy": "O 54%, Sc 24%"}, {"frequency_cm-1": 446, "symmetry": "Bg", "relative_intensity": null, "raman_active": true, "kinetic_energy": "O 99%"}, {"frequency_cm-1": 448, "symmetry": "Ag", "relative_intensity": null, "raman_active": true, "kinetic_energy": "O 100%"}, {"frequency_cm-1": 454, "symmetry": "Ag", "relative_intensity": null, "raman_active": true, "kinetic_energy": "O 100%"}, {"frequency_cm-1": 477, "symmetry": "Au (∥ b)", "relative_intensity": 0, "raman_active": false, "kinetic_energy": "O 82%", "motion": "stretches Sc–O"}, {"frequency_cm-1": 481, "symmetry": "Bg", "relative_intensity": null, "raman_active": true, "kinetic_energy": "O 100%"}, {"frequency_cm-1": 514, "symmetry": "Bu (⊥ b)", "relative_intensity": 6, "raman_active": false, "kinetic_energy": "O 97%", "motion": "stretches Ta–O"}, {"frequency_cm-1": 529, "symmetry": "Au (∥ b)", "relative_intensity": 12, "raman_active": false, "kinetic_energy": "O 91%", "motion": "stretches Ta–O"}, {"frequency_cm-1": 530, "symmetry": "Au (∥ b)", "relative_intensity": 64, "raman_active": false, "kinetic_energy": "O 97%", "motion": "stretches Ta–O"}, {"frequency_cm-1": 540, "symmetry": "Bu (⊥ b)", "relative_intensity": 68, "raman_active": false, "kinetic_energy": "O 98%", "motion": "stretches Ta–O and Sc–O"}, {"frequency_cm-1": 548, "symmetry": "Au (∥ b)", "relative_intensity": 0, "raman_active": false, "kinetic_energy": "O 92%", "motion": "stretches Ta–O"}, {"frequency_cm-1": 553, "symmetry": "Bu (⊥ b)", "relative_intensity": 61, "raman_active": false, "kinetic_energy": "O 98%", "motion": "stretches Ta–O and Sc–O"}, {"frequency_cm-1": 574, "symmetry": "Ag", "relative_intensity": null, "raman_active": true, "kinetic_energy": "O 100%", "motion": "stretches Ta–O and Sc–O"}, {"frequency_cm-1": 578, "symmetry": "Bg", "relative_intensity": null, "raman_active": true, "kinetic_energy": "O 100%", "motion": "stretches Ta–O and Sc–O"}, {"frequency_cm-1": 583, "symmetry": "Ag", "relative_intensity": null, "raman_active": true, "kinetic_energy": "O 100%", "motion": "stretches Ta–O and Sc–O"}, {"frequency_cm-1": 733, "symmetry": "Bg", "relative_intensity": null, "raman_active": true, "kinetic_energy": "O 98%", "motion": "stretches Ta–O and Sc–O"}, {"frequency_cm-1": 797, "symmetry": "Bg", "relative_intensity": null, "raman_active": true, "kinetic_energy": "O 100%", "motion": "stretches Ta–O and Sc–O"}, {"frequency_cm-1": 812, "symmetry": "Ag", "relative_intensity": null, "raman_active": true, "kinetic_energy": "O 100%", "motion": "stretches Ta–O and Sc–O"}]}, "ground_state": {"method": "r²SCAN", "program": "dft", "energy_above_hull_meV_per_atom": 0, "magnetic_order": "none"}, "notes_on_the_results": {"notes": ["The second strongest line, at 231 cm⁻¹, is 89% as strong as the strongest, so a small error could make them change places.", "The Born charges, as means over directions and each element's atoms, are 2.41 for Ca, 4.54 for Sc, 6.72 for Ta and −2.68 for O. A line's dipole needn't follow from the mean Born charges, since their principal values run from −4.40 to −1.72 for O."]}, "run_times": {"this_property": ["r²SCAN DFPT Γ-point phonons, permittivity and Born charges with their ground state (20 atoms, 36 k-points, further k-points of its own for the field's response): 1.7 min on 16 vCPUs (Intel Xeon)."]}}